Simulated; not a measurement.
{"formula": "CsCaCl3", "space_group": "Pm-3m", "property": "relaxed structure and ground state", "method": {"name": "PBE+D3", "program": "dft", "in_general": "The crystal is relaxed with density functional theory in a plane-wave PAW code, using PBE+D3, with spin. That is PBE, a GGA functional, with the D3(BJ) correction for dispersion forces. DFT starts from a learned potential's guess (PET-MAD or PET-OMat) where that lies near the starting structure, and from the starting structure too where the guess goes far. A few collinear magnetic orders are tried wherever a moment survives, and the relaxation keeps the starting symmetry unless such an order lowers it. All this is at 0 K, for perfectly ordered crystals, without zero-point energy, spin–orbit coupling or a Hubbard U."}, "values": {"volume_Å3_per_atom": 31.38, "density_g_per_cm3": 2.96, "formation_energy_eV_per_atom": -2.463, "band_gap_eV": 5.49, "least_direct_gap_eV": 5.7, "magnetic_order": "none"}, "structure": {"cell": {"a": 5.393}, "sites": [["Cs", "1a", 0, 0, 0], ["Ca", "1b", 0.5, 0.5, 0.5], ["Cl", "3c", 0, 0.5, 0.5]], "relaxed_in": "PBE+D3", "starting_structure": "the ideal cubic perovskite, at the Materials Project's calculated volume", "before_relaxation": {"space_group": "Pm-3m", "cell": {"a": 5.418}, "sites": [["Cs", "1a", 0, 0, 0], ["Ca", "1b", 0.5, 0.5, 0.5], ["Cl", "3c", 0, 0.5, 0.5]]}}, "notes_on_the_results": {"notes": ["Relaxed CsCaCl₃: space group Pm-3m, 5 atoms in the primitive cell, 31.38 Å³ per atom, 2.96 g/cm³", "Neighbours: Cs has 12 Cl at 3.81 Å [CsCl₁₂ cuboctahedron]. Ca has 6 Cl at 2.70 Å [CaCl₆ octahedron]. Cl has 2 Ca at 2.70 Å (180° apart) and 4 Cs at 3.81 Å.", "Formation energy: −2.463 eV per atom, from bcc Cs (space group Im-3m), fcc Ca (space group Fm-3m) and Cl₂ molecules.", "Magnetism: no moments survive from a start with parallel spins.", "Band gap (PBE+D3): 5.49 eV, indirect, from R to Γ. The least direct gap is 5.70 eV, at Γ."]}, "run_times": {"this_calculation": ["The learned potential PET-MAD, first guess at the structure, which DFT may not use (5 atoms): 10 s on 4 vCPUs (AMD EPYC).", "PBE+D3 single point, 2 runs (5 atoms): 3 s (256 k-points) and 4 s (54 k-points, spin-polarised) on 4 vCPUs (AMD EPYC).", "PBE+D3 relaxation (5 atoms, 54 k-points, 4 steps): 4 s on 4 vCPUs (AMD EPYC).", "PBE+D3 single point with band energies, 2 runs (5 atoms, 54 k-points): 7 s (bands at 10 k-points) and 10 s (bands at 36 k-points) on 4 vCPUs (AMD EPYC).", "s-dftd3, D3 dispersion energies at several volumes (5 atoms): 1 s on 4 vCPUs (AMD EPYC).", "Together these used 2.6 vCPU-minutes."]}}